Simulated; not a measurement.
{"formula": "SrZnO2", "space_group": "Pnma", "property": "spin–orbit splittings at the band edges", "method": {"name": "r²SCAN with spin–orbit coupling", "program": "dft", "known_error": "In our tests on 11 semiconductors with no atom heavier than tellurium, r²SCAN's split-off energies were typically 5% under the measured ones (in Carrier and Wei, arXiv:cond-mat/0403409), while its gaps are usually too narrow, and its spin splittings have had only one test against measurement (Sakano et al., arXiv:1205.3005)."}, "notes": ["The bands, and so the gap, were made self-consistent with spin–orbit coupling, with no atom moved.", "The crystal has an inversion, which with time reversal keeps every level twofold, so no band's spins are split.", "The remaining notes are on the crystal's structure and ground state.", "The gap in r²SCAN is typically 20 to 30% too narrow, by our tests."], "caution": "The crystal's structure or ground state is in some doubt; see the notes after the results.", "structure": {"cell": {"a": 5.818, "b": 3.337, "c": 11.331}, "sites": [["Sr", "4c", 0.1924, 0.25, 0.1311], ["Zn", "4c", 0.2935, 0.25, 0.8689], ["O", "4c", 0.049, 0.25, 0.7418], ["O", "4c", 0.2619, 0.25, 0.4585]], "relaxed_in": "r²SCAN", "starting_structure": "a measured one from the Crystallography Open Database"}, "values": {"r²SCAN_gap_without_the_coupling_eV": 2.78, "r²SCAN_gap_with_the_coupling_eV": 2.78, "valence_top_at": "Γ", "conduction_bottom_at": "Γ", "valence_spin_splitting_meV": 0, "valence_spin_splitting_coefficient_α_eV_Å": 0, "conduction_spin_splitting_meV": 0, "conduction_spin_splitting_coefficient_α_eV_Å": 0}, "measured": ["Measured on SrZnO2 (Pnma): band gap 3.95 eV (nanostructure, optical absorption edge)."], "ground_state": {"method": "r²SCAN", "program": "dft", "energy_above_hull_meV_per_atom": 0, "magnetic_order": "none"}, "notes_on_the_results": {"notes": ["Without the coupling, neither edge is a threefold level that lies clear of the other bands, so no split-off energy is given.", "The remaining notes are on the crystal's structure and ground state.", "Learned potentials relaxed some other structures of this formula and put them higher, and DFT didn't calculate them, so one may still be lower."]}, "run_times": {"this_property": ["r²SCAN+SOC single point with band energies (16 atoms, 40 k-points, with a search for the band edges): 5.6 min on 16 vCPUs (AMD EPYC)."]}}